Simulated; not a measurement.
{"formula": "ScAlN2", "space_group": "Pmc2_1", "property": "point defect", "of": {"defect": "Al on N's site", "site": ["N", "2a", 0, 0.1831, 0.5643]}, "method": {"name": "r²SCAN supercell at one k-point, searched from several starting structures in PBEsol, corrected for its size, and set against HSE06's band edges", "program": "VASP 6.6.1, with our DFT code for the band edges and the permittivity, and pydefect 0.10.1 for the correction", "known_error": "This sort of defect wasn't checked systematically, but donors' levels deeper than 0.1 eV were 0.4 eV from measured ones on average, and anion vacancies' 0.6 eV; formation energies were 0.5 eV off for Schottky and Frenkel pairs, nearly all in halides, and a like calculation of neutral oxygen vacancies was 0.8 eV off."}, "notes": ["The remaining notes are on the crystal's structure and ground state.", "The gap in r²SCAN is typically 20 to 30% too narrow, by our tests."], "caution": "Some of these results are doubtful; see the notes after them.", "structure": {"cell": {"a": 3.323, "b": 5.904, "c": 4.952}, "sites": [["Sc", "2a", 0, 0.1755, 0], ["Al", "2b", 0.5, 0.3403, 0.4814], ["N", "2a", 0, 0.1831, 0.5643], ["N", "2b", 0.5, 0.3594, 0.1015]], "relaxed_in": "r²SCAN", "starting_structure": "an ordered model of a disordered alloy, made by putting other elements into a structure from the Materials Project or the Crystallography Open Database and relaxing it with the learned potential PET-OMat"}, "values": {"host_band_gap_eV": 4.22, "stable_charges": [4, 3, 2, 0, -1, -2], "further_charges_may_be_stable": true, "transition_levels": [{"charges": "+4/+3", "above_valence_band_eV": 1.69, "below_conduction_band_eV": 2.54}, {"charges": "+3/+2", "above_valence_band_eV": 2.38, "below_conduction_band_eV": 1.85}, {"charges": "+2/0", "above_valence_band_eV": 2.95, "below_conduction_band_eV": 1.27}, {"charges": "0/-1", "above_valence_band_eV": 3.18, "below_conduction_band_eV": 1.05}, {"charges": "-1/-2", "above_valence_band_eV": 3.59, "below_conduction_band_eV": 0.64}], "formation_energy_with_fermi_level_at_valence_band_top_eV": {"+4": -5.01, "+3": -3.33, "+2": -0.95, "+1": 2.16, "0": 4.96, "-1": 8.13, "-2": 11.72}, "formation_energy_with_fermi_level_in_mid_gap_eV": 3.01, "growth_for_these_energies": {"favours_the_defect": "most", "chemical_potentials_from_elements_at_0_K_eV": {"Al": -0.21, "N": -3.06}, "in_equilibrium_with": ["the phases into which the crystal would decompose, in its place", "solid ScAl₃ from the Materials Project"]}, "opposite_growth": {"chemical_potentials_from_elements_at_0_K_eV": {"Al": -2.23, "N": -1.03}, "in_equilibrium_with": ["the phases into which the crystal would decompose, in its place", "N₂ gas at 1000 K and 1 bar", "solid ScN from the Materials Project"], "adds_to_formation_energy_eV": 4.05}, "unpaired_electrons": {"+4": 0, "+3": 1, "+2": 0, "0": 0, "-1": 1, "-2": 0}, "capture_of_a_carrier": {"charge_before": 2, "captures": "hole", "zero_phonon_line_eV": 2.37, "relaxation_energy_eV": 0.62, "mean_phonon_energy_meV": 64, "huang_rhys_factor": 9.6, "classical_barrier_to_nonradiative_capture_eV": 1.24, "emission_peak_if_radiative_eV": 1.75, "emission_width_at_300_K_eV": 0.51}}, "ground_state": {"method": "r²SCAN", "program": "our DFT code", "energy_above_hull_meV_per_atom": 197, "magnetic_order": "none"}, "notes_on_the_results": {"notes": ["Charges from +4 to −2 were calculated, in a supercell of 64 atoms whose images lie 9.9 Å apart. There, at one mean-value k-point, away from Γ, VASP relaxed 22 defect structures with PBEsol, and then, with r²SCAN, the best at each charge that the defect held. A relaxation stops, often at its first step in the second functional, once it is predicted to gain under 4 meV more in the first or 8 meV in the second, and that gain is counted. One that runs out of steps may have up to 50 meV left. The size correction (after Kumagai and Oba) uses a static permittivity of 9.8 to 15.4 by axis. Of two sites it is on the one that is lowest at a charge of −2, by 2.14 eV in PBEsol. Its other charges were started only there, and on another site its levels may differ.", "Aligned by the mean electrostatic potential, HSE06's valence-band top lies 0.62 eV below r²SCAN's, and its conduction-band bottom 0.20 eV above r²SCAN's, whose gap is 3.41 eV with the supercell's settings. Unless it is said below, a deep level stays put while those edges move, so its depth changes by that edge's shift.", "The level (+2/0) takes more than one electron at once (negative U), and there the charge +1 lies 0.16 eV higher.", "At a charge of −2, it has 2 Al at 2.44 Å and 3 Sc at 2.53 to 2.74 Å, where N had 2 Al at 1.95 Å and 3 Sc at 2.14 to 2.79 Å, and lies 0.6 Å off the site, and one Sc atom has moved 0.9 Å away from the defect's site. At a charge of −1, with one unpaired electron and 73% of the atoms' spin on two Sc, one Al and one N, it has 2 Al at 2.48 Å, 5 Sc at 2.58 to 3.50 Å and 1 N at 2.99 Å, where N had 2 Al at 1.95 Å and 3 Sc at 2.14 to 2.79 Å, and lies 0.7 Å off the site, and one Sc atom has moved 1.1 Å away from the defect's site. At a charge of 0, it has 1 N at 2.32 Å, 2 Sc at 2.54 to 2.61 Å and 2 Al at 2.63 Å, where N had 2 Al at 1.95 Å and 3 Sc at 2.14 to 2.79 Å, and lies 1.0 Å off the site, and one Sc atom has moved 1.3 Å away from the defect's site. At a charge of +2, it has 3 N at 1.97 to 2.05 Å and 1 Al at 2.39 Å, where N had 2 Al at 1.95 Å and 3 Sc at 2.14 to 2.79 Å, and lies 1.7 Å off the site, and one Al atom has moved 2.0 Å away from the defect's site. At a charge of +3, with one unpaired electron and 47% of the atoms' spin on two Sc and one Al, it has 3 N at 1.97 to 2.03 Å and 1 Al at 2.39 Å, where N had 2 Al at 1.95 Å and 3 Sc at 2.14 to 2.79 Å, and lies 1.6 Å off the site, and one Al atom has moved 2.0 Å away from the defect's site.", "These energies put the crystal 197 meV per atom above its competing phases of other formulas, so it is taken as level with them, which narrows the chemical potentials' range or fixes them.", "At a charge of +2 the defect can capture a hole from the valence-band top, which frees 2.37 eV. The atoms then move, by 1.6 amu^½ Å in mass-weighted distance, and give 0.62 eV to phonons, so the emission peaks at 1.75 eV. Of that relaxation, 0.25 eV is the correction for the cell's size, mostly for the ions' polarisation beyond it. The motion and its forces are only those within the cell. By the forces that set off that motion, the phonons' mean energy is 64 meV, and so the Huang–Rhys factor is 9.6. That makes the band 0.47 eV wide at half its height in the cold, and 0.51 eV at 300 K. The two states' parabolas cross 1.2 eV up, which is the classical barrier to capture without light. Any error in HSE06's gap passes into these energies. Stiff modes rule the phonons' mean energy, so the Huang–Rhys factor is a lower bound. In our tests in GaN, this method's emission peaks were 0.15 to 0.9 eV too low.", "A separate search, for the crystal's doping limits, found this defect lower, with a formation energy at the valence-band top of −5.47 eV at a charge of +6 and −5.45 eV at +5, though perhaps on another site. So a stable charge or a level may be missing or wrong here.", "N₂ is taken as no richer than at 1000 K and 1 bar, and all else is at 0 K. With the Fermi level less than 1.25 eV above the valence-band top its energy is below zero, so it would form until it had pushed the Fermi level back. No growth is in equilibrium with so unstable a crystal. Its own atoms' chemical potentials are on average 0.20 eV higher than those that are used, and one element's may be several times that, which would shift the formation energies, but not the levels.", "The size correction reaches 2.8 eV, so the energy at a charge of +4 is less sure. Its structure at a charge of +4 isn't described here, and may differ by bonds that are broken or made. No charge more positive than +4 was calculated, though it may reach one, so a level may be missing, and the formation energy too high. Only the nearest neighbours are listed, so longer bonds may be left out. HSE06 often makes so wide a gap too narrow, by a few tenths of an eV or, in the widest, by over 2 eV, so levels may lie further from one edge or both than is given, and one just inside the true gap may be missed. The edges' error also passes into the formation energies of charged states, and of those with a shallow or localised carrier.", "The remaining notes are on the crystal's structure and ground state.", "Another structure of this formula, one from the Materials Project in space group Pna2_1, lies 20 meV per atom below the crystal."]}, "run_times": {"this_property": ["Our DFT code, r²SCAN single point (8 atoms, 90 k-points): 6 s on 4 vCPUs (Intel Xeon).", "Our DFT code, HSE06 single point with band energies (8 atoms, 64 k-points, bands at 2 k-points): 16 s on 16 vCPUs (AMD EPYC).", "Our DFT code, r²SCAN single point with band energies (8 atoms, 250 k-points, bands at 4 k-points): 10 s on 4 vCPUs (Intel Xeon).", "Our DFT code, r²SCAN DFPT Γ-point phonons, permittivity and Born charges with their ground state (8 atoms, 90 k-points, further k-points of its own for the field's response): 10 s on 16 vCPUs (AMD EPYC).", "pydefect, finite-size charge corrections, 26 runs: 2 to 3 s each on 4 vCPUs (Intel Xeon), summing to 55 s.", "Its runs, timed or not, include those on the perfect crystal, and any on an element, but not those behind its hull of competing phases."]}}